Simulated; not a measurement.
{"formula": "Na2ScPaS4", "space_group": "P2/m", "property": "orbital make-up of the electronic states", "method": {"name": "r²SCAN, with Löwdin's projections of the states", "program": "our DFT code", "known_error": "In our tests on 61 crystals, our DFT code and VASP agreed within 0.05 eV on a centre and 1 point on a share nine times in ten, but another choice of orbitals often changes a share by 10 to 60% of itself, and typically moves a centre by 0.1 eV, or by 0.3 for an early metal's d and 0.7 for a metal's p."}, "notes": ["Our DFT code projects the states on free atoms' orbitals, made orthogonal by Löwdin's method, and our own script averages over energy, so counts and shares are approximate.", "A shell's centre is the mean energy of the middle 80% of its filled states, over all its element's atoms, and its marks are the means around their 10% and 90% points. Its count includes its share of the bonds, so a formally empty shell has one too.", "Energies are from the Fermi level, and states are counted down to −12 eV, or −17 for Sc 3d, Pa 6d and S 3p. A shell may have gaps between its marks, so its centre is a mean and needn't be a level. Weight in a distant band can pull a mark far out, and the centre too.", "In reality the 5f states of Pa are much changed by spin–orbit coupling and by correlation, which are left out, so their figures are only a rough guide.", "Densities of states are of both spins, and are converged to about 5%, except beside narrow peaks and in dips. Those at the Fermi level are averaged over about 0.1 eV, so beside a steep edge they take in its tail.", "The rest of the states lies in shells that aren't named, such as most elements' outer s, or in no orbital, as between the atoms. Most metals' empty p shells aren't projected on, so their neighbours' counts and shares take in part of that weight.", "The d shells of Sc and Pa are wide enough to take in part of the neighbours' states, so their weight in the filled states and at the Fermi level can be too high.", "The remaining notes are on the crystal's structure and ground state.", "Few compounds of Pa have been made, so a missing competing phase is likelier than usual.", "A partly filled 5f shell has several states in r²SCAN, and a calculation can end in one that is up to 0.1 eV per atom above the lowest, with another gap and another ranking of the magnetic orders.", "r²SCAN puts the filled 5f levels of protactinium too high and the empty ones too low, which can close a gap.", "r²SCAN can give a metal moments that are too large, or that the real one lacks, and can choose the wrong order."], "caution": "The crystal's structure or ground state is in some doubt; see the notes after the results.", "values": {"filled_shells": {"Sc 3d": {"electrons_per_atom": 1.7, "centre_eV": null, "lower_mark_eV": null, "upper_mark_eV": -0.2}, "Pa 6d": {"electrons_per_atom": 2.6, "centre_eV": null, "lower_mark_eV": null, "upper_mark_eV": -0.9}, "Pa 5f": {"electrons_per_atom": 1.8, "centre_eV": -1.5, "lower_mark_eV": -4.2, "upper_mark_eV": -0.1}, "S 3p": {"electrons_per_atom": 4.8, "centre_eV": -4.18, "lower_mark_eV": -5.5, "upper_mark_eV": -3.1}}, "states_at_the_fermi_level_per_eV_per_atom": 0.4, "mean_states_per_eV_per_atom_in_ranges_from_the_fermi_level": {"−1.5 to 0 eV": 0.17, "−0.3 to 0 eV": 0.43, "0 to 0.3 eV": 0.31, "0 to 1.5 eV": 1.04}, "shares_at_the_fermi_level_percent": {"Pa 5f": 49, "Sc 3d": 29, "Pa 6d": 12, "S 3p": 5, "the rest": 5}, "states_at_the_fermi_level_per_eV_per_atom_of_its_element": {"Sc 3d": 0.92, "Pa 6d": 0.38, "Pa 5f": 1.59, "S 3p": 0.043}}, "structure": {"cell": {"a": 6.731, "b": 3.824, "c": 7.054, "beta": 107.92}, "sites": [["Na", "1a", 0, 0, 0], ["Na", "1e", 0.5, 0.5, 0], ["Sc", "1f", 0, 0.5, 0.5], ["Pa", "1g", 0.5, 0, 0.5], ["S", "2m", 0.2308, 0, 0.7217], ["S", "2n", 0.2419, 0.5, 0.2659]], "relaxed_in": "r²SCAN", "starting_structure": "a calculated one from the Alexandria database"}, "ground_state": {"method": "r²SCAN", "program": "our DFT code", "energy_above_hull_meV_per_atom": 46, "magnetic_order": "antiferromagnetic"}, "notes_on_the_results": {"notes": ["Part of Sc 3d lies far down, among the s bands, which pull its lower mark down to −9.4 eV, and can pull its centre too, which comes out at −3.73 eV, so neither is given as a value.", "Part of Pa 6d lies far down, among the s bands, which pull its lower mark down to −13.9 eV, and can pull its centre too, which comes out at −5.49 eV, so neither is given as a value.", "Within 1.5 eV of the Fermi level the density of states, per eV and atom and averaged over about 0.1 eV, is highest (1.87) at the upper end of that range. Unaveraged, it is under 0.002, as in a gap or a very light band, from about −2.77 to −0.47 eV.", "The remaining notes are on the crystal's structure and ground state.", "The ground state's moments on protactinium are the spins alone, without the orbital moments that spin–orbit coupling brings. The real moments on protactinium, and their order, may be quite different, or they may vanish."]}, "run_times": {"this_property": ["Our DFT code, r²SCAN single point with density of states (16 atoms, 162 k-points, 850-point k-mesh for the density of states, spin-polarised): 2.5 min on 16 vCPUs (Intel Xeon)."]}}